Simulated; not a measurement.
{"formula": "ZrPt2Cu", "space_group": "P4/mmm", "property": "Bader charges", "method": {"name": "r²SCAN, with Bader's analysis of the density", "program": "our DFT code", "known_error": "In our tests on over 100 crystals, our DFT code's and VASP's mean charges of an element differed by 0.01 e in the median, and by about 0.3 e at most, in perchlorates, where our DFT code's match a calculation with all the electrons."}, "notes": ["A Bader charge is not an oxidation state: in a salt it's usually smaller, and in an alloy it also counts how the atoms share the space.", "Our own script averages the atoms' charges, and gives any maximum of the density on a bond between two like atoms of a non-metal or metalloid to those atoms.", "Electrons between the atoms, as in an electride, count as an atom's unless the density has a maximum there.", "The values leave out spin–orbit coupling."], "values": {"mean_charges_e": {"Zr": 1.89, "Pt": -1.04, "Cu": 0.19}, "mean_basin_volumes_Å3": {"Zr": 11.9, "Pt": 20.3, "Cu": 11.7}}, "structure": {"cell": {"a": 3.389, "c": 5.589}, "sites": [["Zr", "1a", 0, 0, 0], ["Pt", "2h", 0.5, 0.5, 0.2629], ["Cu", "1b", 0, 0, 0.5]], "relaxed_in": "r²SCAN", "starting_structure": "a calculated one from the Alexandria database"}, "ground_state": {"method": "r²SCAN", "program": "our DFT code", "energy_above_hull_meV_per_atom": 58, "magnetic_order": "none"}, "notes_on_the_results": {"notes": ["The remaining notes are on the crystal's structure and ground state.", "The crystal lies 58 meV per atom above another structure of this formula, one from Alexandria in space group Pmmn."]}, "run_times": {"this_property": ["Our DFT code, r²SCAN single point with Bader charges (4 atoms, 3,136 k-points): 29 s on 4 vCPUs (Intel Xeon)."]}}